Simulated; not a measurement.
{"formula": "HgS", "space_group": "F-43m", "property": "point defect", "of": {"defect": "In on Hg's site"}, "method": {"name": "r²SCAN+rVV10 supercell at one k-point, searched from several starting structures in PBEsol, corrected for its size, and set against HSE06's band edges", "program": "VASP 6.6.1, with our DFT code for the band edges and the permittivity, and pydefect 0.10.1 for the correction", "known_error": "Twenty donors' levels were 0.15 eV from measured ones on average, but the seven deeper than 0.1 eV were 0.4 off and the worst 1.4; formation energies were 0.5 eV off for Schottky and Frenkel pairs, nearly all in halides, and a like calculation of neutral oxygen vacancies was 0.8 eV off; those tests had no host whose gap r²SCAN closes."}, "notes": ["The remaining notes are on the crystal's structure and ground state.", "A real form can lie above another if it is made at high pressure or temperature. DFT can also misrank two forms, as r²SCAN puts rutile above anatase, and hcp Co above bcc."], "caution": "Some of these results are doubtful; see the notes after them.", "structure": {"cell": {"a": 5.895}, "sites": [["Hg", "4a", 0, 0, 0], ["S", "4c", 0.25, 0.25, 0.25]], "relaxed_in": "r²SCAN+rVV10", "starting_structure": "a measured one from the Crystallography Open Database"}, "values": {"host_band_gap_eV": 0.39, "stable_charges": [1, 0], "transition_levels": [{"charges": "+1/0", "above_valence_band_eV": 0.39, "below_conduction_band_eV": 0.0, "kind": "shallow donor"}], "formation_energy_with_fermi_level_at_valence_band_top_eV": {"+1": -0.75, "0": -0.36}, "formation_energy_with_fermi_level_in_mid_gap_eV": -0.55, "growth_for_these_energies": {"favours_the_defect": "most", "chemical_potentials_from_elements_at_0_K_eV": {"In": -1.49, "Hg": 0.0}, "in_equilibrium_with": ["elemental Hg", "solid HgIn₂S₄ from the Materials Project"]}}, "ground_state": {"method": "r²SCAN+rVV10", "program": "our DFT code", "energy_above_hull_meV_per_atom": 42, "magnetic_order": "none"}, "notes_on_the_results": {"notes": ["Its formation energy is below zero at every Fermi level, so either the crystal takes up this defect in bulk, or a competing phase that would limit it isn't listed.", "Charges from +1 to −1 were calculated, in a supercell of 54 atoms whose images lie 12.5 Å apart. There, at one mean-value k-point, away from Γ, VASP relaxed eight defect structures with PBEsol, and then, with r²SCAN+rVV10, the best at each charge that the defect held. A relaxation stops, often at its first step in the second functional, once it is predicted to gain under 4 meV more in the first or 8 meV in the second, and that gain is counted. One that runs out of steps may have up to 50 meV left. The size correction (after Kumagai and Oba) uses a static permittivity of 18.9, from our DFT code's perturbation theory with r²SCAN. That functional gives this crystal next to no gap, so the permittivity is a rough one, from a coarse k-mesh that avoids the points of high symmetry, and with the response to a field in HSE06.", "Aligned by the mean electrostatic potential, HSE06's valence-band top lies 0.32 eV below r²SCAN+rVV10's, and its conduction-band bottom 0.07 eV above r²SCAN+rVV10's, whose gap is 0.00 eV with the supercell's settings. Since its bands meet or nearly do, r²SCAN+rVV10's edges needn't be the same states as HSE06's, so whatever rests on them is rough. Spin–orbit coupling is left out, and may narrow that gap by up to a few tenths of an eV. Unless it is said below, a deep level stays put while those edges move, so its depth changes by that edge's shift.", "The level (+1/0) is shallow: no deeper state of its electron was found by a search that began in PBEsol, and a hydrogen-like model with a calculated band mass of 0.078 free-electron masses binds it by under 0.01 eV.", "At a charge of +1, it has 4 S at 2.46 Å, where Hg had 4 S at 2.55 Å.", "At a charge of −1 the extra electrons spread widely from each of the search's usual starting structures that settled in PBEsol, whose conduction band lies too low. So four distorted starting structures were relaxed again at a k-point where that band lies 0.70 eV higher. None gave a settled structure with those electrons localised in the gap. A DX centre isn't ruled out.", "With so narrow a gap in r²SCAN the bands are far from parabolic, so the band mass is rough, and so is a shallow level's depth. Only the nearest neighbours are listed, so longer bonds may be left out.", "The remaining notes are on the crystal's structure and ground state.", "The crystal lies 42 meV per atom above another structure of this formula, a measured one (COD 9012082) in space group P3_221.", "The ground state's bands, in r²SCAN+rVV10, touch or overlap only slightly, and that functional can close a real gap."]}, "run_times": {"this_property": ["Our DFT code, r²SCAN single point, 2 runs (2 atoms): 3 s (6×6×6 k-mesh) and 6 s (16×16×16 k-mesh) on 4 vCPUs (AMD EPYC).", "Our DFT code, r²SCAN single point with band energies, 4 runs (2 atoms): from 3 s (1,024 k-points, bands at 2 k-points) to 8 s (1,024 k-points, bands at 413 k-points) on 4 vCPUs (AMD EPYC), summing to 21 s.", "Our DFT code, HSE06 single point (2 atoms, 7×7×7 k-mesh): 6 s on 16 vCPUs (AMD EPYC).", "Our DFT code, HSE06 single point with band energies, 2 runs (2 atoms, 7×7×7 k-mesh, bands at 2 k-points): 10 to 11 s each on 16 vCPUs (AMD EPYC).", "Our DFT code, r²SCAN DFPT permittivity and Born charges with their ground state, stopped by an error (2 atoms, 6×6×6 k-mesh): 4 s on 16 vCPUs (AMD EPYC).", "Our DFT code, HSE06 DFPT permittivity and Born charges with their ground state (2 atoms, 6×6×6 k-mesh): 3.8 min on 16 vCPUs (AMD EPYC).", "Our DFT code, r²SCAN DFPT Γ-point phonons with their ground state (2 atoms, 6×6×6 k-mesh): 19 s on 4 vCPUs (AMD EPYC).", "pydefect, finite-size charge corrections, 7 runs: 2 to 3 s each on 4 vCPUs (AMD EPYC), summing to 20 s.", "Its runs, timed or not, include those on the perfect crystal, and any on an element, but not those behind its hull of competing phases."]}}